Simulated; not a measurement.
{"formula": "Mg3Pd13", "space_group": "Amm2", "property": "relaxed structure and formation energy", "method": {"name": "r²SCAN", "program": "dft", "known_error": "On alloys and other crystals with few anions or none in our tests, it missed measured formation enthalpies by 0.05 eV per atom and volumes by 1.5% on average. Its competing phases and elements may have used any of our builds. Put on one zero, their energies agreed within 0.13 meV per atom in nine of ten, but about one magnetic run in fifty ended in another state."}, "notes": ["A learned potential took the relaxation's first steps, and DFT finished it. No distortion of lower symmetry was looked for, except any that an order of spins or orbitals brings, so the crystal may be unstable against one.", "The hull is built from a list of measured and predicted phases of these elements, in the same method. Most of those were relaxed by a learned potential and then loosely by DFT, which in a few left the potential's cell as it was.", "In our tests the cohesive energies of 22 transition metals missed by 0.4 eV per atom on average, and a compound carries its elements' errors in proportion.", "The states at the Fermi level are averaged over about 0.1 eV.", "A label such as Mg1 counts that element's sites, in the structure's order.", "The formation energy is relative to hcp Mg and fcc Pd (ferromagnetic in r²SCAN, unlike the real metal; the moments lower that metal by about 10 meV per Pd atom).", "Our list of phases has no other structure of this formula, so none was compared."], "structure": {"cell": {"a": 7.976, "b": 7.718, "c": 7.856}, "sites": [["Mg", "2a", 0, 0, 0], ["Mg", "4c", 0.2593, 0, 0.2828], ["Pd", "2a", 0, 0, 0.5267], ["Pd", "2b", 0.5, 0, 0.0217], ["Pd", "2b", 0.5, 0, 0.525], ["Pd", "4c", 0.2479, 0, 0.7702], ["Pd", "4d", 0, 0.2364, 0.2666], ["Pd", "4e", 0.5, 0.2493, 0.773], ["Pd", "8f", 0.248, 0.245, 0.0243]], "relaxed_in": "r²SCAN", "before_relaxation": {"source": "a calculated one from the Alexandria database", "space_group": "Amm2", "cell": {"a": 8.029, "b": 7.8, "c": 7.958}, "sites": [["Mg", "2a", 0, 0, 0], ["Mg", "4c", 0.2597, 0, 0.2828], ["Pd", "2a", 0, 0, 0.527], ["Pd", "2b", 0.5, 0, 0.0218], ["Pd", "2b", 0.5, 0, 0.5252], ["Pd", "4c", 0.2482, 0, 0.7703], ["Pd", "4d", 0, 0.2363, 0.2671], ["Pd", "4e", 0.5, 0.2495, 0.773], ["Pd", "8f", 0.2482, 0.2451, 0.0244]]}}, "values": {"formation_energy_eV_per_atom": -0.353, "energy_above_hull_meV_per_atom": 15, "cohesive_energy_eV_per_atom": 4.01, "band_gap_eV": 0.0, "states_at_fermi_level_per_eV_per_atom": 0.87, "unenhanced_sommerfeld_coefficient_mJ_per_K2_per_mol_of_atoms": 2.05, "density_g_per_cm3": 10.0, "volume_Å3_per_atom": 15.11, "magnetic_order": "none", "dimensions_of_bonding": 3, "is_polar": true, "nearest_neighbours_Å": {"Mg–Pd": 2.68}, "neighbours": {"Mg1": "10 Pd (2 at 2.68, 6 at 2.74 and 2 at 2.78 Å) and 2 Mg at 3.03 Å [cuboctahedron]", "Mg2": "11 Pd at 2.70 to 2.82 Å and 1 Mg at 3.03 Å [cuboctahedron]", "Pd1, Pd2, Pd3 and Pd6": "10 Pd at 2.74 to 2.82 Å and 2 Mg at 2.70 to 2.82 Å [cuboctahedron]", "Pd4": "1 Mg at 2.68 Å and 11 Pd at 2.75 to 2.84 Å [cuboctahedron]", "Pd5": "4 Mg (1 at 2.74, 2 at 2.76 and 1 at 2.78 Å) and 8 Pd at 2.74 to 2.84 Å [cuboctahedron]", "Pd7": "3 Mg (2 at 2.74 and 1 at 2.78 Å) and 9 Pd at 2.75 to 2.83 Å [cuboctahedron]"}, "lowest_mixture_of_other_formulas": [{"formula": "MgPd5", "space_group": "Cmmm", "share_of_atoms": 0.75, "formation_energy_eV_per_atom": -0.334, "structure_is_from": "Alexandria"}, {"formula": "MgPd3", "space_group": "I4/mmm", "share_of_atoms": 0.25, "formation_energy_eV_per_atom": -0.471, "structure_is_from": "the Materials Project"}], "energy_above_that_mixture_meV_per_atom": 15}, "notes_on_the_results": {"notes": ["The relaxed crystal is itself among the listed phases, one from Alexandria.", "No lower state came from starting with parallel or opposed spins."]}, "run_times": {"relaxation_and_ground_state": ["The learned potential PET-MAD, first guess at the structure, which DFT may not use (16 atoms): 13 s on 4 vCPUs (AMD EPYC).", "r²SCAN single point, 2 runs (16 atoms): 27 s (36 k-points, spin-polarised) and 32 s (150 k-points, light settings) on 4 vCPUs.", "r²SCAN single point, 22 runs (16 atoms): from 15 s (150 k-points, spin-polarised, light settings) to 24 s (392 k-points) on 16 vCPUs (AMD EPYC), summing to 6.7 min.", "r²SCAN relaxation (16 atoms, 150 k-points, 6 steps): 14 s on 16 vCPUs (AMD EPYC).", "r²SCAN single point with band energies (16 atoms, 192 k-points, bands at 154 k-points): 32 s on 16 vCPUs (AMD EPYC).", "Together these used 2.1 vCPU-hours."]}}